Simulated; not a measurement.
{"title": "HF splitting its H–F bond, from starts over GaF₂ and O, on fluorinated β-Ga₂O₃(010), with 2.9 terminal F and 8.7 bridging F per nm², at site 2", "sort": "a cation's further halogenation", "process": "chemical etching, by neutral molecules or atoms in a vacuum, with no ions, light or solvent", "equation": "*GaF₂ + HF(g) → *GaF₂–F + H (on 1 O)", "notation": "A star marks an atom that is bound to the rest of the solid, a dot a dangling bond, and (g) one molecule or atom in the gas. A cation is written with every halogen that touches it, shared ones included, and without its other anions, so that isn't its valence.", "surface": "fluorinated β-Ga₂O₃(010), with 2.9 terminal F and 8.7 bridging F per nm².", "molecules": ["HF, hydrogen fluoride"], "series": [{"series": "A molecule parts over two of the surface's atoms (the proton's relay: none; the surface: fluorinated β-Ga₂O₃(010), with 2.9 terminal F and 8.7 bridging F per nm²; the site: 2; the cation's halogens: F₂; the atoms to which its halves are drawn: Ga and O)", "what_changes": "the etchant", "here": "HF"}, {"series": "A molecule parts over two of the surface's atoms (the etchant: HF; the surface: fluorinated β-Ga₂O₃(010), with 2.9 terminal F and 8.7 bridging F per nm²; the site: 2; the cation's halogens: F₂; the atoms to which its halves are drawn: Ga and O)", "what_changes": "the proton's relay", "here": "none"}, {"series": "A molecule parts over two of the surface's atoms (the etchant: HF; the proton's relay: none; the cation's halogens: F₂; the atoms to which its halves are drawn: a cation and O)", "what_changes": "the surface and its site", "here": "fluorinated β-Ga₂O₃(010), with 2.9 terminal F and 8.7 bridging F per nm²; site 2, Ga and O"}], "method": {"slab": "The slab was cut from the bulk crystal, with 6 planes, of which the lowest 2 are held. Some of the top layer's O were each exchanged for two F, at places that were sought with the learned potential PET-MAD and ranked in r²SCAN+rVV10. Its back has the same ending, which is held too. For this record DFT relaxed all but the 48 held atoms of the slab's 136 (Ga₄₈O₅₆F₃₂), in a periodic cell of 11.59 by 12.21 Å at 104° (1.37 nm²) that is 25 Å high. The cell's sides and the held atoms' places were set beforehand, with our DFT code, another plane-wave PAW code.", "dft": "Plane-wave PAW DFT in VASP 6.6.1, with a cutoff of 500 eV, the Γ point alone, Gaussian smearing of 0.01 eV and a dipole correction. Each gas is one molecule in a box, at the same cutoff. The PAW datasets are VASP's F_GW_new, Ga_d, H_GW and O_GW_new, whose projectors are applied in real space on slabs. Structures were converged on r²SCAN+rVV10's own forces, to 0.03 eV/Å unless a doubt says otherwise, by our optimiser, in which a learned potential only chooses the next point. Each energy is then a single point from a fresh start, with its total moment held at a whole number. Where a closed shell on a slab had orbitals that polarise easily, or a narrow gap, a start with opposed moments was tried too, and a triplet if that won, if the gap was narrow or, in r²SCAN+rVV10, if one atom had filled and empty levels close together. A molecule with a small gap was tried at other total moments. Other methods began from r²SCAN+rVV10's moments, and on a slab kept an open shell's total. The lowest state is given, and that search can miss a lower one. The values in HSE06-D3(BJ), rev-vdW-DF2 and RPBE are such single points on r²SCAN+rVV10's structures, and not those methods' own minima or saddles. RPBE has no dispersion term, so can put a state that dispersion binds, as it does a large adsorbed molecule, far too high. Short launches in RPBE start each run, seed its spins, and print the charges of r²SCAN+rVV10's orbitals, which they then hold still. Their energies and forces, of which VASP can warn, aren't used. HSE06's exact exchange is on VASP's coarser grid (PRECFOCK = Fast), which by an estimate puts about 1% of such cases off by 0.02 to 0.05 eV, or over 10% of a small value.", "search": "Paths were searched with the potential PET-MAD (PET-MAD-S 1.6, learned from r²SCAN without spin), with D3(BJ) added. From 3 choices of reacting atoms it relaxed 103 poses with the bonds half made, tried to climb from 11 of them to saddles, and drove the bonds from 10 other starts, and found 11 paths, repeats included. 2 of the lowest paths were then tried in DFT. The record gives one that runs downhill from the gas if there is one, and otherwise the lowest, preferring those without side reactions. Each saddle has a negative curvature in DFT, and was followed down on both sides. A lower path, or another reaction altogether, may exist. Any barrier between the gas and the path's start wasn't searched for in DFT. Beside those counts, a second search from 25 new starts, with another learned potential, offered DFT one further path. The path that is given came from it. DFT's first path ends with a whole molecule of HF, and has its top at -0.51 eV and its products at -0.69 eV, from the reactants apart in r²SCAN+rVV10. So DFT tried again with up to three other proposals that end in the named product, and the record gives the best of those.", "zero_point_terms": "They are harmonic, from the vibrations of 10 atoms at and around the reacting bonds, with all the others held. DFT's are from central differences of 0.03 Å, which soften the turning of an X–H, so that a free H₂'s or HF's reads up to about 200i cm⁻¹. "}, "known_errors": ["This sort of step hasn't been checked against measurements. Where 17 saddles from the same search were set against experiments, mostly for small molecules on silicon and metals, r²SCAN+rVV10's energy from the gas was off by 0.38 eV on average (70% of their mean size), and too low in 16. These checks, and any counts of repeated searches, are from calculations in our DFT code, another code. The quickest 26 of 28 steps that were searched afresh in both codes had the same sort of outcome, though in one a search found only a part of the path. Their r²SCAN+rVV10 barriers and other energies differed by a mean 0.018 eV (under 2%), and by at most 0.05 eV but for two reaction energies (0.13 and 0.28 eV), whose searches probably found different products. The other 2 weren't compared.", "In a random 44 steps with a whole barrier, a harder search from another seed moved that by a mean 0.04 eV (3%), and lowered no highest saddle by over 0.05 eV, but in two it found only a barrier 0.3 or 0.5 eV (5 or 48%) higher. Of eight with a partial or stray path, it lowered one by 1.05 eV (75% of those barriers' mean). Of 11 with no barrier, it gave a saddle in one. ", "Energies are electronic ones, extrapolated to no smearing, with no zero-point, thermal or entropy terms and no spin–orbit coupling. They hold for this slab and coverage, and the slab's size wasn't varied for this case."], "doubts": ["Some of these results are doubtful; see the notes after them."], "reacting_bonds": {"mechanism_searched": "The molecule's F goes to Ga. Its H is drawn towards O, but may end elsewhere.", "site_and_mechanism": "over two bonded atoms", "bonds_to_form": ["Ga117–F137"], "bonds_to_break": ["F137–H138"], "pairs_that_the_search_drew_together": ["O115–H138"], "bonds_free_to_break_or_stay": ["Ga117–O115"]}, "outcome": "One saddle was found on the path. ", "values": [{"quantity": "barrier", "definition": "The energy of the saddle less that of the adsorbed complex. The path itself starts 0.51 eV above the latter, and no barrier between those two was calculated.", "eV": {"r²SCAN+rVV10": 1.04, "HSE06-D3(BJ)": 1.08, "rev-vdW-DF2": 0.98, "RPBE": 1.02}, "agreement": "The slab's 3 methods with dispersion span 0.10 eV, or 10% of r²SCAN+rVV10's value.", "zero_point_term_to_add_eV": {"r²SCAN+rVV10": -0.06}}, {"quantity": "saddle's energy from the gas", "definition": "The energy of the saddle less that of the reactants apart. It's negative where the saddle lies below the gas's level.", "eV": {"r²SCAN+rVV10": -0.35, "HSE06-D3(BJ)": -0.1, "rev-vdW-DF2": -0.18, "RPBE": 0.31}, "agreement": "The slab's 3 methods with dispersion agree on the sign, and span 0.25 eV, or 71% of r²SCAN+rVV10's value. RPBE, without dispersion, has the opposite sign to r²SCAN+rVV10.", "zero_point_term_to_add_eV": {"r²SCAN+rVV10": 0.01}}, {"quantity": "reverse barrier", "definition": "The energy of the saddle less that of the path's end.", "eV": {"r²SCAN+rVV10": 0.25, "HSE06-D3(BJ)": 0.27, "rev-vdW-DF2": 0.21, "RPBE": 0.24}, "agreement": "The slab's 3 methods with dispersion span 0.06 eV, or 24% of r²SCAN+rVV10's value.", "zero_point_term_to_add_eV": {"r²SCAN+rVV10": -0.11}}, {"quantity": "adsorption energy", "definition": "The energy of the adsorbed complex less that of the reactants apart. It's negative where the gas binds, before it reacts. Only places near the reacting sites were searched.", "eV": {"r²SCAN+rVV10": -1.39, "HSE06-D3(BJ)": -1.18, "rev-vdW-DF2": -1.16, "RPBE": -0.71}, "agreement": "The slab's 3 methods with dispersion agree on the sign, and span 0.23 eV, or 17% of r²SCAN+rVV10's value. RPBE, without dispersion, has the same sign as r²SCAN+rVV10.", "zero_point_term_to_add_eV": {"r²SCAN+rVV10": 0.07}}, {"quantity": "reaction energy", "definition": "The energy of the path's end less that of the reactants apart. It's negative where the step releases energy. The product is the minimum in which this path ends, and may not be the lowest.", "eV": {"r²SCAN+rVV10": -0.6, "HSE06-D3(BJ)": -0.38, "rev-vdW-DF2": -0.39, "RPBE": 0.07}, "agreement": "The slab's 3 methods with dispersion agree on the sign, and span 0.22 eV, or 37% of r²SCAN+rVV10's value. RPBE, without dispersion, has the opposite sign to r²SCAN+rVV10.", "zero_point_term_to_add_eV": {"r²SCAN+rVV10": 0.12}}], "rate_constants": {"about": "log₁₀ of rates in s⁻¹ over one saddle at one site, by harmonic transition-state theory. Each takes its method's energies, and r²SCAN+rVV10's quantum vibrations of the atoms that the zero-point terms cover, with those under 50 cm⁻¹ raised to that. The spread is that of the methods with dispersion. It isn't the whole error, since tunnelling, other paths, anharmonic motion and the other atoms' entropy are left out. None is given where a barrier is too low for the theory, or from a molecule that the method binds by under 3kT. They haven't been checked against measurements, and aren't rates of growth or etching.", "tables": [{"of": "From the gas over the saddle. It's for a free site and an ideal gas at 1 Torr, and holds while adsorbed molecules mostly desorb again. None is given where they would mostly fill the site.", "rates": [{"celsius": 600, "log10_per_second": {"r²SCAN+rVV10": 4.4, "HSE06-D3(BJ)": 2.9, "rev-vdW-DF2": 3.4, "RPBE": 0.6}, "spread_in_decades": 1.5}]}, {"of": "From the adsorbed complex over the saddle. The molecule can desorb instead, so this doesn't rank gases by how readily they react.", "rates": [{"celsius": 25, "log10_per_second": {"r²SCAN+rVV10": -3.8, "HSE06-D3(BJ)": -4.5, "rev-vdW-DF2": -2.8, "RPBE": -3.5}, "spread_in_decades": 1.7}, {"celsius": 250, "log10_per_second": {"r²SCAN+rVV10": 3.5, "HSE06-D3(BJ)": 3.1, "rev-vdW-DF2": 4.0, "RPBE": 3.6}, "spread_in_decades": 0.9}, {"celsius": 600, "log10_per_second": {"r²SCAN+rVV10": 7.3, "HSE06-D3(BJ)": 7.1, "rev-vdW-DF2": 7.7, "RPBE": 7.5}, "spread_in_decades": 0.6}]}, {"of": "Backwards from the path's end over the saddle.", "rates": [{"celsius": 25, "log10_per_second": {"r²SCAN+rVV10": 10.0, "HSE06-D3(BJ)": 9.5, "rev-vdW-DF2": 10.7, "RPBE": 10.2}, "spread_in_decades": 1.2}, {"celsius": 250, "log10_per_second": {"r²SCAN+rVV10": 11.0, "HSE06-D3(BJ)": 10.8, "rev-vdW-DF2": 11.5, "RPBE": 11.2}, "spread_in_decades": 0.7}, {"celsius": 600, "log10_per_second": {"r²SCAN+rVV10": 11.6, "HSE06-D3(BJ)": 11.5, "rev-vdW-DF2": 11.9, "RPBE": 11.7}, "spread_in_decades": 0.4}]}]}, "notes": ["A separate search over sites and conformers found no product of this equation alone that lies more than 0.05 eV below this path's."], "states": {"about": "All of these are r²SCAN+rVV10's, unless a key names another method. An atom's number is its place in the cell, and a bonded neighbour is any atom within about 1.3 times the sum of the covalent radii, which at a saddle can be a mere contact. Energies count from the surface before the step, with any arriving gas far away. An imaginary wavenumber is from DFT's curvature along a direction that the optimiser's model gave, so its size is roughly a lower limit. Stiff vibrations are the harmonic ones above 1300 cm⁻¹, of the atoms around the reacting bonds alone. A slab's gap and edges are those of the whole thin slab at its k-points, surface states and underside included, so they aren't the material's own. Where a molecule has no bound empty level, its LUMO is a state of its box. The dipole is the whole cell's, and is positive where its positive end is on top. Bader's charges are from VASP's smooth valence density, in basins that critic2 found, and in tests lay up to 0.23 e from those of our DFT code (about 6% of Si's, and 10% of H's). ", "in_order": [{"state": "the surface before the step", "is": "a minimum", "lengths_Å": {"Ga117–O115": 1.87}, "bonded_neighbours_Å": {"O115": "Ga117 1.87, Ga126 1.87, Ga100 1.93", "Ga117": "F133 1.75, F121 1.99, O89 1.87, O115 1.87, O108 2.05"}, "bader_charges_e": {"O115": -1.27, "Ga117": 2.03}, "gap_eV": {"r²SCAN+rVV10": 3.27, "HSE06-D3(BJ)": 4.51}, "band_edges_from_the_vacuum_eV": {"r²SCAN+rVV10": {"highest_filled": -8.95, "lowest_empty": -5.68}, "HSE06-D3(BJ)": {"highest_filled": -9.85, "lowest_empty": -5.34}}, "dipole_e_Å": -0.03}, {"state": "the arriving gas", "is": "a molecule of HF", "lengths_Å": {"F137–H138": 0.92}, "stiff_vibrations_per_cm": [4055], "bonded_neighbours_Å": {"F137": "H138 0.92", "H138": "F137 0.92"}, "bader_charges_e": {"F137": -0.77, "H138": 0.77}, "homo_lumo_gap_eV": {"r²SCAN+rVV10": 9.72, "HSE06-D3(BJ)": 10.73}}, {"state": "the adsorbed complex", "is": "a minimum off the path, the lowest that was found with the gas whole, which may lie at another site", "energy_eV": -1.39, "lengths_Å": {"F137–H138": 1.04, "F137–Ga126": 1.96, "H138–F133": 1.28}, "stiff_vibrations_per_cm": [2069], "bonded_neighbours_Å": {"Ga126": "O101 1.91, O115 1.93, F137 1.96, F132 1.97, F110 1.98, F129 2.04", "F133": "Ga117 1.84", "F137": "H138 1.04, Ga126 1.96", "H138": "F137 1.04"}, "bader_charges_e": {"Ga126": 2.11, "F133": -0.72, "F137": -0.75, "H138": 0.77, "sum over the atoms from the gas": 0.02}, "gap_eV": {"r²SCAN+rVV10": 3.29, "HSE06-D3(BJ)": 4.53}, "dipole_e_Å": 0.07, "other_bonds_since_the_reactants": "Ga126–F137 formed"}, {"state": "the path's start", "is": "a minimum", "energy_eV": -0.88, "lengths_Å": {"Ga117–F137": 2.23, "F137–H138": 0.96, "O115–H138": 3.54, "Ga117–O115": 1.88}}, {"state": "the saddle", "is": "a saddle", "energy_eV": -0.35, "lengths_Å": {"Ga117–F137": 1.96, "F137–H138": 1.15, "O115–H138": 1.25, "Ga117–O115": 2.02}, "angles_deg": {"H138–F137–Ga117": 75, "O115–Ga117–F137": 69}, "imaginary_wavenumber_per_cm": 559, "stiff_vibrations_per_cm": [1746], "bonded_neighbours_Å": {"O115": "H138 1.25, Ga126 1.92, Ga100 2.01, Ga117 2.02", "Ga117": "F133 1.78, F121 1.94, F137 1.96, O89 1.90, O115 2.02, O108 2.13", "F137": "H138 1.15, Ga117 1.96", "H138": "F137 1.15, O115 1.25"}, "bader_charges_e": {"O115": -1.29, "Ga117": 2.08, "F137": -0.73, "H138": 0.68, "sum over the atoms from the gas": -0.05}, "gap_eV": {"r²SCAN+rVV10": 3.26, "HSE06-D3(BJ)": 4.51}, "dipole_e_Å": -0.06}, {"state": "the path's end", "is": "a minimum", "energy_eV": -0.6, "lengths_Å": {"Ga117–F137": 1.8, "F137–H138": 1.94, "O115–H138": 0.98, "Ga117–O115": 2.1}, "stiff_vibrations_per_cm": [3483], "bonded_neighbours_Å": {"O115": "H138 0.98, Ga126 1.97, Ga117 2.10, Ga100 2.11", "Ga117": "F133 1.78, F137 1.80, F121 1.95, O89 1.93, O115 2.10, O108 2.26", "F137": "Ga117 1.80", "H138": "O115 0.98"}, "bader_charges_e": {"O115": -1.3, "Ga117": 2.07, "F137": -0.73, "H138": 0.68, "sum over the atoms from the gas": -0.06}, "gap_eV": {"r²SCAN+rVV10": 3.23, "HSE06-D3(BJ)": 4.48}, "dipole_e_Å": -0.08}]}, "structures": {"about": "Positions in Å of the reacting groups and the atoms that hold them, with the vacuum along +z. The minima and saddles are r²SCAN+rVV10's. The slab is periodic in its plane, so two bonded atoms may be printed a cell apart.", "the path's start": "O89 4.50 7.72 13.46; Ga100 7.21 9.95 13.56; O108 7.06 7.95 13.51; O115 5.82 9.75 14.87; Ga117 5.65 7.88 15.01; F121 5.92 5.91 14.95; Ga126 4.41 10.91 15.26; F133 4.56 7.80 16.40; F137 7.44 7.84 16.36; H138 8.40 7.78 16.29", "the saddle": "O89 4.48 7.74 13.41; Ga100 7.23 9.92 13.55; O108 7.04 7.94 13.52; O115 5.83 9.77 14.99; Ga117 5.52 7.77 15.00; F121 5.87 5.86 14.95; Ga126 4.37 10.97 15.28; F133 4.18 7.79 16.17; F137 6.88 8.26 16.33; H138 6.50 9.26 15.92", "the path's end": "O89 4.53 7.73 13.48; Ga100 7.27 9.90 13.52; O108 7.07 7.96 13.47; O115 5.79 9.78 15.01; Ga117 5.55 7.70 15.12; F121 5.82 5.78 14.95; Ga126 4.29 11.03 15.29; F133 4.11 7.82 16.17; F137 6.96 7.93 16.21; H138 6.32 9.72 15.83"}, "notes_on_the_results": {"doubts": ["The path's start lies 0.51 eV above the adsorbed complex. No path up to it was converged, so a higher saddle may lie there."]}, "run_times": ["search for the step's paths with the learned potential PET-MAD and D3(BJ) (138 atoms): 4,966 s on 16 vCPUs (AMD EPYC).", "starts for a second search with the learned potential PET-MAD and D3(BJ) (138 atoms): 182 s on 8 vCPUs (Intel Xeon).", "searches for saddles and their ends with a learned potential, and not DFT (138 atoms): 36 s on one shared H100.", "single points on a second search's paths with the learned potential PET-MAD and D3(BJ) (138 atoms): 53 s on 4 vCPUs (AMD EPYC).", "r²SCAN+rVV10 relaxation in VASP, with the learned potential PET-MAD choosing the steps, 5 runs (136 to 138 atoms): 825 to 3,735 s each on 32 vCPUs (AMD EPYC).", "r²SCAN+rVV10 single point in VASP, after a rough start in RPBE, 13 runs (136 to 138 atoms): 471 to 1,068 s each on 32 vCPUs (AMD EPYC, Intel Xeon).", "r²SCAN+rVV10 relaxation of a molecule in VASP, with the learned potential PET-MAD choosing the steps (2 atoms): 112 s on 8 vCPUs (AMD EPYC).", "r²SCAN+rVV10 single point of a molecule in VASP, after a rough start in RPBE (2 atoms): 94 s on 8 vCPUs (AMD EPYC).", "r²SCAN+rVV10 search for saddles and their ends in VASP, with the learned potential PET-MAD choosing the steps, 2 runs (138 atoms): 14,744 to 32,484 s each on 32 vCPUs (AMD EPYC).", "search for the lowest product with the learned potential PET-MAD and D3(BJ) (138 atoms): 267 s on 16 vCPUs (Intel Xeon).", "rev-vdW-DF2 single point in VASP, after a rough start in RPBE, 9 runs (136 to 138 atoms): 465 to 883 s each on 16 vCPUs (AMD EPYC, Intel Xeon).", "RPBE single point in VASP, after a rough start in RPBE, 9 runs (136 to 138 atoms): 423 to 705 s each on 16 vCPUs (AMD EPYC, Intel Xeon).", "HSE06-D3(BJ) single point in VASP, after a rough start in RPBE, 9 runs (136 to 138 atoms): 1,146 to 1,904 s each on 32 vCPUs (AMD EPYC, Intel Xeon).", "rev-vdW-DF2 single point of a molecule in VASP, after a rough start in RPBE (2 atoms): 34 s on 8 vCPUs (AMD EPYC).", "RPBE single point of a molecule in VASP, after a rough start in RPBE (2 atoms): 20 s on 8 vCPUs (AMD EPYC).", "HSE06-D3(BJ) single point of a molecule in VASP, after a rough start in RPBE (2 atoms): 30 s on 8 vCPUs (AMD EPYC).", "r²SCAN+rVV10 force constants by finite differences in VASP, 9 runs (136 to 138 atoms): 9,456 to 25,130 s each on 32 vCPUs (AMD EPYC, Intel Xeon).", "r²SCAN+rVV10 force constants by finite differences in VASP (2 atoms): 263 s on 8 vCPUs (AMD EPYC)."]}